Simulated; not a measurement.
{"formula": "TaFe2B2", "space_group": "I4/mmm", "property": "relaxed structure and formation energy", "method": {"name": "r²SCAN", "program": "dft", "known_error": "On magnetic metals in our tests, it missed measured formation enthalpies by 0.08 eV per atom and volumes by 2% on average. Its competing phases and elements may have used any of our builds. Put on one zero, their energies agreed within 0.13 meV per atom in nine of ten, but about one magnetic run in fifty ended in another state."}, "notes": ["A learned potential took the relaxation's first steps, and DFT finished it. No distortion of lower symmetry was looked for, except any that an order of spins or orbitals brings, so the crystal may be unstable against one.", "The values with spin–orbit coupling rest on a further run, with no atom moved and the spins started along c. All the others leave it out.", "The hull is built from a list of measured and predicted phases of these elements, in the same method. Most of those were relaxed by a learned potential and then loosely by DFT, which in a few left the potential's cell as it was.", "In our tests the cohesive energies of 22 transition metals missed by 0.4 eV per atom on average, and a compound carries its elements' errors in proportion.", "The states at the Fermi level are averaged over about 0.1 eV.", "The formation energy is relative to bcc Ta, ferromagnetic bcc Fe and α-rhombohedral B.", "Our list of phases has no other structure of this formula, so none was compared.", "r²SCAN puts the magnetic metals Cr, Fe and Co too low in energy beside many of their compounds, so one that has been made can seem unstable, most of all where that element is among its competing phases. In our tests, the formation energies of CoSb, Co₂P, Zr₂Co, HfCo₂, FeGe, FeSi and Cr₃Si lay about 0.1 to 0.2 eV per atom above measured ones, but those of Pt's alloys with Cr or Fe (CrPt₃, FePt, FePt₃ and Fe₃Pt) lay about as far below.", "r²SCAN can give a metal moments that are too large, or that the real one lacks, and can choose the wrong order."], "caution": "Some of these results are doubtful; see the notes after them.", "values": {"formation_energy_eV_per_atom": -0.445, "energy_above_hull_meV_per_atom": 55, "cohesive_energy_eV_per_atom": 6.38, "band_gap_eV": 0.0, "states_at_fermi_level_per_eV_per_atom": 0.44, "unenhanced_sommerfeld_coefficient_mJ_per_K2_per_mol_of_atoms": 1.03, "density_g_per_cm3": 10.46, "volume_Å3_per_atom": 9.98, "magnetic_order": "ferromagnetic", "kind_of_order_is_decided_in_this_method": false, "net_moment_μB_per_formula_unit": 4.3, "formation_energy_with_spin_orbit_eV_per_atom": -0.443, "band_gap_with_spin_orbit_eV": 0.0, "states_at_fermi_level_with_spin_orbit_per_eV_per_atom": 0.43, "dimensions_of_bonding": 3, "is_polar": false, "nearest_neighbours_Å": {"B–B": 1.74, "Fe–B": 2.18, "Ta–B": 2.49}, "neighbours": {"Ta": "8 B at 2.49 Å, 8 Fe at 2.83 Å and 4 Ta at 3.30 Å", "Fe": "4 B at 2.18 Å, 4 Fe at 2.33 Å and 4 Ta at 2.83 Å [FeB₄ tetrahedron, angles 98 to 115°]", "B": "1 B at 1.74 Å, 4 Fe at 2.18 Å and 4 Ta at 2.49 Å"}, "lowest_mixture_of_other_formulas": [{"formula": "Fe2B", "space_group": "I4/mcm", "share_of_atoms": 0.6, "formation_energy_eV_per_atom": -0.243, "structure_is_from": "the Materials Project"}, {"formula": "TaB", "space_group": "Cmcm", "share_of_atoms": 0.4, "formation_energy_eV_per_atom": -0.884, "structure_is_from": "the Materials Project"}], "energy_above_that_mixture_meV_per_atom": 55}, "structure": {"cell": {"a": 3.296, "c": 9.189}, "sites": [["Ta", "2a", 0, 0, 0], ["Fe", "4d", 0, 0.5, 0.25], ["B", "4e", 0, 0, 0.4054]], "relaxed_in": "r²SCAN", "before_relaxation": {"source": "a calculated one from the Alexandria database", "space_group": "I4/mmm", "cell": {"a": 3.339, "c": 8.895}, "sites": [["Ta", "2a", 0, 0, 0], ["Fe", "4d", 0, 0.5, 0.25], ["B", "4e", 0, 0, 0.3997]]}}, "notes_on_the_results": {"notes": ["The relaxed crystal is itself among the listed phases, one from Alexandria.", "The magnetic order is undecided, since the lowest states are too close to rank with confidence."]}, "run_times": {"relaxation_and_ground_state": ["The learned potential PET-OMat, first guess at the structure, which DFT may not use (5 atoms): 12 s on 4 vCPUs (AMD EPYC).", "r²SCAN single point, 11 runs: from 4 s (5 atoms, 784 k-points, spin-polarised, light settings) to 21 s (10 atoms, 432 k-points, spin-polarised, light settings) on 4 vCPUs, summing to 1.7 min.", "r²SCAN single point, 4 runs (spin-polarised, light settings): from 8 s (10 atoms, 576 k-points) to 22 s (20 atoms, 288 k-points) on 16 vCPUs, summing to 60 s.", "r²SCAN single point (10 atoms, 400 k-points, spin-polarised, light settings): 3 s on one H100 GPU.", "r²SCAN relaxation, 2 runs (spin-polarised): 4 s (5 atoms, 864 k-points, 7 steps) and 4 s (10 atoms, 480 k-points, 6 steps) on one H100 GPU.", "r²SCAN relaxation (10 atoms, 384 k-points, spin-polarised, 6 steps): 28 s on 4 vCPUs (Intel Xeon 6975P-C).", "r²SCAN relaxation (20 atoms, 180 k-points, spin-polarised, 6 steps): 21 s on 16 vCPUs (AMD EPYC).", "r²SCAN single point, 5 runs (spin-polarised, light settings): from 10 s (10 atoms, 432 k-points) to 37 s (5 atoms, 800 k-points) on 4 vCPUs, summing to 98 s.", "r²SCAN relaxation (5 atoms, 800 k-points, spin-polarised, 9 steps): 2.5 min on 4 vCPUs (Intel Xeon 6975P-C).", "r²SCAN single point with band energies (5 atoms, 1,728 k-points, bands at 348 k-points, spin-polarised): 15 s on 4 vCPUs (Intel Xeon 6975P-C).", "r²SCAN single point with density of states (5 atoms, 512 k-points, 4,096-point k-mesh for the density of states, spin-polarised): 7 s on 4 vCPUs (AMD EPYC 9R45).", "r²SCAN+SOC single point with density of states (5 atoms, 512 k-points, 4,096-point k-mesh for the density of states): 75 s on 4 vCPUs (AMD EPYC).", "Together these used 54 vCPU-minutes and 11 s of an H100."]}}